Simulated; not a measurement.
{"formula": "RbLiOsBr6", "space_group": "P312", "property": "relaxed structure and formation energy", "method": {"name": "r²SCAN+rVV10", "program": "dft"}, "notes": ["A learned potential took the relaxation's first steps, and DFT finished it. No distortion of lower symmetry was looked for, except any that an order of spins or orbitals brings, so the crystal may be unstable against one.", "The values with spin–orbit coupling rest on a further run, with no atom moved and the spins started along c. All the others leave it out.", "The hull is built from a list of measured and predicted phases of these elements, in the same method. Most of those were relaxed by a learned potential and then loosely by DFT, which in a few left the potential's cell as it was.", "In our tests the cohesive energies of 22 transition metals missed by 0.4 eV per atom on average, and a compound carries its elements' errors in proportion.", "The formation energy is relative to bcc Rb, bcc Li, hcp Os and solid Br₂.", "Our list of phases has no other structure of this formula, so none was compared.", "Its gap is called direct or indirect in the zone of the magnetic cell, which is twice as large as the crystal's primitive cell and folds its bands.", "Without a U, the gap in r²SCAN+rVV10 of a compound with moments on an open d shell can be several times too narrow.", "With spin–orbit coupling a gap in r²SCAN+rVV10 is usually too narrow, so it needn't be nearer the real one than the gap without.", "The magnetic orders were compared without spin–orbit coupling, which is strong on Os, and can change which is lowest.", "r²SCAN+rVV10 can choose the wrong magnetic order, or give one to a crystal that really has none."], "caution": "Some of these results are doubtful; see the notes after them.", "values": {"formation_energy_eV_per_atom": -0.917, "energy_above_hull_meV_per_atom": 73, "cohesive_energy_eV_per_atom": 3.13, "band_gap_eV": 0.38, "gap_is_direct": false, "least_direct_gap_eV": 0.43, "density_g_per_cm3": 4.33, "volume_Å3_per_atom": 32.5, "magnetic_order": "antiferromagnetic", "kind_of_order_is_decided_in_this_method": false, "net_moment_μB_per_formula_unit": 0.0, "formation_energy_with_spin_orbit_eV_per_atom": -0.922, "band_gap_with_spin_orbit_eV": 0.26, "dimensions_of_bonding": 3, "is_polar": false, "nearest_neighbours_Å": {"Os–Br": 2.49, "Li–Br": 2.66, "Rb–Br": 3.38}, "neighbours": {"Rb": "6 Br at 3.38 Å [RbBr₆ octahedron, angles 78 to 105°]", "Li": "6 Br at 2.66 Å [LiBr₆ octahedron, angles 80 to 95°]", "Os": "6 Br at 2.49 Å [OsBr₆ octahedron, angles 87 to 95°]", "Br": "1 Os at 2.49 Å, 1 Li at 2.66 Å and 1 Rb at 3.38 Å"}, "shortest_distances_of_other_pairs_Å": {"Li–Os": 3.86}, "lowest_mixture_of_other_formulas": [{"formula": "Rb2OsBr6", "space_group": "Fm-3m", "share_of_atoms": 0.5, "formation_energy_eV_per_atom": -1.087, "structure_is_by_analogy": true}, {"formula": "OsBr4", "space_group": "Cmmm", "share_of_atoms": 0.278, "formation_energy_eV_per_atom": -0.218, "structure_is_by_analogy": true}, {"formula": "LiBr", "space_group": "Fm-3m", "share_of_atoms": 0.222, "formation_energy_eV_per_atom": -1.736, "structure_is_from": "the Materials Project"}], "energy_above_that_mixture_meV_per_atom": 73}, "structure": {"cell": {"a": 6.682, "c": 7.565}, "sites": [["Rb", "1a", 0, 0, 0], ["Li", "1d", "1/3", "2/3", 0.5], ["Os", "1f", "2/3", "1/3", 0.5], ["Br", "6l", 0.3751, 0.0198, 0.6918]], "relaxed_in": "r²SCAN+rVV10", "before_relaxation": {"source": "a calculated one from the Alexandria database", "space_group": "P312", "cell": {"a": 6.849, "c": 7.735}, "sites": [["Rb", "1a", 0, 0, 0], ["Li", "1d", "1/3", "2/3", 0.5], ["Os", "1f", "2/3", "1/3", 0.5], ["Br", "6l", 0.378, 0.0246, 0.687]]}}, "notes_on_the_results": {"notes": ["Through its 6 Br, Li shares edges with 3 Os. Through its 6 Br, Os shares edges with 3 Li. That count leaves out Rb.", "The magnetic order is undecided, since the lowest states are too close to rank with confidence.", "The gap depends on the order: in r²SCAN+rVV10 and on the same k-points, another state, with a net moment of 2.0 μB per formula unit, has a gap that is 0.06 eV narrower.", "Spin–orbit coupling changes the gap by at most a third, and on average narrows the direct gaps by under a third of the least one, so the bands are taken not to be inverted by it.", "By the formula's charges, its Os has four 5d electrons, and in an octahedron spin–orbit coupling usually leaves such an ion with no moment (J = 0). So the real crystal may well have no moments on Os, and no order of them. In our tests K₂OsBr₆ and Ba₂YIrO₆ kept their moments even with the coupling, though both are really non-magnetic (Warzanowski et al., doi:10.1103/PhysRevB.108.125120, 2023; and Hammerath et al., arXiv:1707.06027, 2017)."], "on_the_method": {"known_error": "On compounds with a large volume per atom in our tests, it missed measured formation enthalpies by 0.06 eV per atom and volumes by 1.7% on average. Its competing phases and elements may have used any of our builds. Put on one zero, their energies agreed within 0.13 meV per atom in nine of ten, but about one magnetic run in fifty ended in another state."}}, "run_times": {"relaxation_and_ground_state": ["The learned potential PET-MAD, first guess at the structure, which DFT may not use (9 atoms): 16 s on 4 vCPUs (AMD EPYC).", "r²SCAN+rVV10 single point, 7 runs (9 atoms): from 15 s (81 k-points, light settings) to 42 s (150 k-points, spin-polarised) on 4 vCPUs (Intel Xeon), summing to 2.9 min.", "r²SCAN+rVV10 single point, 7 runs (spin-polarised): from 8 s (36 atoms, 25 k-points, light settings) to 67 s (36 atoms, 36 k-points, light settings) on 16 vCPUs, summing to 2.6 min.", "r²SCAN+rVV10 relaxation (9 atoms, 81 k-points, spin-polarised, 5 steps): 25 s on 16 vCPUs (Intel Xeon).", "r²SCAN+rVV10 single point with band energies, 4 runs (18 atoms, spin-polarised): from 8 s (32 k-points, bands at 11 k-points) to 46 s (75 k-points, bands at 37 k-points) on 16 vCPUs, summing to 1.8 min.", "r²SCAN+rVV10+SOC single point with band energies, 2 runs (18 atoms, 32 k-points): 30 s (with a search for the band edges over many further k-points) and 35 s (bands at 11 k-points) on 16 vCPUs (Intel Xeon).", "Together these used 1.8 vCPU-hours."]}}